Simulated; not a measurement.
{"formula": "Sn3AsSe2", "space_group": "I4/mmm", "property": "plasma frequency and Fermi velocity", "method": {"name": "r²SCAN+rVV10", "program": "The DFT code and BoltzTraP2 26.3.1", "known_error": "In our tests on 28 metals, its plasma frequencies missed the measured ones by 13% in the median and were mostly too high, most of all in the magnets Fe and FeSn, at 1.7 and 2.6 times the measured."}, "notes": ["BoltzTraP2 interpolated the bands from 157 irreducible k-points. The sums over the Fermi surface are at 300 K, without spin–orbit coupling. The plasma frequency is Drude's, unscreened. All electrons are taken to have one mean free path λ, which isn't calculated. Correlations that make electrons heavier are left out."], "values": {"plasma_frequency_eV": 4.14, "rms_fermi_velocity_1e5_m_per_s": 7.67, "resistivity_times_mean_free_path_1e-16_ohm_m2": 23.3, "lowest_plasma_frequency_eV": 2.29, "highest_plasma_frequency_eV": 4.8, "resistivity_times_mean_free_path_along_best_axis_1e-16_ohm_m2": 17.8, "resistivity_times_mean_free_path_along_worst_axis_1e-16_ohm_m2": 62.4}, "structure": {"cell": {"a": 4.14, "c": 17.946}, "sites": [["Sn", "2a", 0, 0, 0], ["Sn", "4e", 0, 0, 0.3392], ["As", "2b", 0, 0, 0.5], ["Se", "4e", 0, 0, 0.1646]], "relaxed_in": "r²SCAN+rVV10", "starting_structure": "a calculated one from the Alexandria database"}, "ground_state": {"method": "r²SCAN+rVV10", "program": "dft", "energy_above_hull_meV_per_atom": 52, "magnetic_order": "none"}, "notes_on_the_results": {"notes": ["The plasma frequency is 4.80 eV in the ab plane and 2.29 along c, with a root mean square of 4.14. On their own k-mesh, these sums have 0.29 states per eV and atom at the Fermi level.", "The resistivity times λ is 17.8 × 10⁻¹⁶ Ω m² in the ab plane and 62.4 along c, with a harmonic mean of 23.3."]}, "run_times": {"this_property": ["r²SCAN+rVV10 single point with band energies (6 atoms, 400 k-points, bands at 60 k-points): 14 s on 4 vCPUs (AMD EPYC).", "r²SCAN+rVV10 single point with band energies, 2 runs (6 atoms, 400 k-points): 8 s (bands at 157 k-points) and 12 s (bands at 320 k-points) on 16 vCPUs (AMD EPYC).", "BoltzTraP2, band interpolation and Boltzmann transport, 2 runs (6 atoms, 3 bands): 6 s (60 irreducible k-points) and 7 s (157 irreducible k-points) on 4 vCPUs (Intel Xeon).", "Together these used 7.1 vCPU-minutes."]}}